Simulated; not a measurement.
{"series": "Fluorite oxides with 2 Sr on cation sites and 4 Nb on cation sites, in a cell of 32 formula units, stress-free", "what_changes": "the host", "about": "These values are gathered from the members' own records, and the series may have further members that aren't given here. A pair of members is compared in the methods that have both. The methods disagree on it if two put it in opposite orders, each by more than any stated margin, and it's otherwise too close to tell if one is within that margin. Signs are counted likewise. A percentage is null where the mean size is within the margin. Agreement between methods doesn't show that they're right.", "quantities": [{"quantity": "the monoclinic (P2₁/c) phase's energy over the polar phase's, in meV per formula unit", "methods_and_checks": ["DFT, from structures that the learned potential PET-MAD proposed. Each semilocal functional has its own relaxations, and any other method is a single point on those of r²SCAN+rVV10. The nearest checks against measurements follow, for r²SCAN+rVV10. The tetragonal phase's energy over the monoclinic's at 0 K, against the heats of that change in hot HfO2 and ZrO2: 28% too high on 2 values (mark 30%); the change is 98% off. This missed our marks. Whether the dopants with which one lab found a high remanent polarisation (Y, La, Sr, Ba, Nd, Sm and Er) favour polar over monoclinic HfO2, at 6.25%, more than those with a low one (Al, Ga, In, Mg, Co and Ni): 42 of 42 pairs go the right way. This met our marks. The order within either group wasn't tested. Which way HfO2's phases move with more Y, Sr, Ba, Mg or Ce, against experiment: 5 of 6 go the right way. This met our marks. The wrong one is Mg's."], "members": [{"member": "Hf0.5Zr0.5O2", "r²SCAN+rVV10": -49.6, "r²SCAN": -62.9, "PBEsol": -65.3, "LDA": -54.1, "HSE06": -73.1}, {"member": "HfO2", "r²SCAN+rVV10": -55.7, "r²SCAN": -69.5, "PBEsol": -70.1, "LDA": -59.7, "HSE06": -78.0}, {"member": "ZrO2", "r²SCAN+rVV10": -43.6, "r²SCAN": -55.9, "PBEsol": -59.8, "LDA": -48.4, "HSE06": -66.8}], "agreement": {"margin": 2.0, "all methods": {"on_each_member's_sign": {"agree": 3, "disagree": 0}, "on_each_pair's_order": {"agree": 3, "disagree": 0}}, "r²SCAN against r²SCAN+rVV10": {"on_each_member's_sign": {"agree": 3, "disagree": 0}, "on_each_pair's_order": {"agree": 3, "disagree": 0}, "mean_difference": -13.1, "mean_absolute_difference_as_percent_of_the_mean_size": 26.5, "mean_absolute_difference_in_changes_between_members_as_percent_of_their_mean_size": 12.4}, "PBEsol against r²SCAN+rVV10": {"on_each_member's_sign": {"agree": 3, "disagree": 0}, "on_each_pair's_order": {"agree": 3, "disagree": 0}, "mean_difference": -15.4, "mean_absolute_difference_as_percent_of_the_mean_size": 31.1, "mean_absolute_difference_in_changes_between_members_as_percent_of_their_mean_size": 14.9}, "LDA against r²SCAN+rVV10": {"on_each_member's_sign": {"agree": 3, "disagree": 0}, "on_each_pair's_order": {"agree": 3, "disagree": 0}, "mean_difference": -4.43, "mean_absolute_difference_as_percent_of_the_mean_size": 8.9, "mean_absolute_difference_in_changes_between_members_as_percent_of_their_mean_size": 6.6}, "HSE06 against r²SCAN+rVV10": {"on_each_member's_sign": {"agree": 3, "disagree": 0}, "on_each_pair's_order": {"agree": 3, "disagree": 0}, "mean_difference": -23.0, "mean_absolute_difference_as_percent_of_the_mean_size": 46.3, "mean_absolute_difference_in_changes_between_members_as_percent_of_their_mean_size": 9.9}}}, {"quantity": "the tetragonal (P4₂/nmc) phase's energy over the polar phase's, in meV per formula unit", "methods_and_checks": ["DFT, from structures that the learned potential PET-MAD proposed. Each semilocal functional has its own relaxations, and any other method is a single point on those of r²SCAN+rVV10. The nearest checks against measurements follow, for r²SCAN+rVV10. The tetragonal phase's energy over the monoclinic's at 0 K, against the heats of that change in hot HfO2 and ZrO2: 28% too high on 2 values (mark 30%); the change is 98% off. This missed our marks. Whether the dopants with which one lab found a high remanent polarisation (Y, La, Sr, Ba, Nd, Sm and Er) favour polar over monoclinic HfO2, at 6.25%, more than those with a low one (Al, Ga, In, Mg, Co and Ni): 42 of 42 pairs go the right way. This met our marks. The order within either group wasn't tested. Which way HfO2's phases move with more Y, Sr, Ba, Mg or Ce, against experiment: 5 of 6 go the right way. This met our marks. The wrong one is Mg's."], "members": [{"member": "Hf0.5Zr0.5O2", "note": "Its own record lists a doubt. The cell that is listed as tetragonal is so only on average. It has distorted with the cell's own period, and only 35% of the Hf and Zr that could have eight bonds keep them. An undistorted tetragonal phase would lie higher. In LDA, the tetragonal phase distorted past our own limits for counting it as that phase.", "r²SCAN+rVV10": 11.3, "r²SCAN": 4.6, "PBEsol": 10.9, "HSE06": 0.2}, {"member": "HfO2", "note": "Its own record lists a doubt. The cell that is listed as tetragonal is so only on average. It has distorted with the cell's own period, and only 35% of the Hf and Zr that could have eight bonds keep them. An undistorted tetragonal phase would lie higher.", "r²SCAN+rVV10": 25.9, "r²SCAN": 18.0, "PBEsol": 22.9, "LDA": 31.6, "HSE06": 11.5}, {"member": "ZrO2", "note": "Its own record lists a doubt. The cell that is listed as tetragonal is so only on average. It has distorted with the cell's own period, and only 38% of the Hf and Zr that could have eight bonds keep them. An undistorted tetragonal phase would lie higher.", "r²SCAN+rVV10": 4.5, "r²SCAN": -0.4, "PBEsol": 5.9, "LDA": -0.6, "HSE06": -2.6}], "agreement": {"margin": 2.0, "all methods": {"on_each_member's_sign": {"agree": 1, "disagree": 1, "too_close_to_tell": 1}, "on_each_pair's_order": {"agree": 3, "disagree": 0}}, "r²SCAN against r²SCAN+rVV10": {"on_each_member's_sign": {"agree": 2, "disagree": 0, "too_close_to_tell": 1}, "on_each_pair's_order": {"agree": 3, "disagree": 0}, "mean_difference": -6.5, "mean_absolute_difference_as_percent_of_the_mean_size": 46.8, "mean_absolute_difference_in_changes_between_members_as_percent_of_their_mean_size": 14.0}, "PBEsol against r²SCAN+rVV10": {"on_each_member's_sign": {"agree": 3, "disagree": 0}, "on_each_pair's_order": {"agree": 3, "disagree": 0}, "mean_difference": -0.667, "mean_absolute_difference_as_percent_of_the_mean_size": 11.5, "mean_absolute_difference_in_changes_between_members_as_percent_of_their_mean_size": 20.6}, "HSE06 against r²SCAN+rVV10": {"on_each_member's_sign": {"agree": 1, "disagree": 1, "too_close_to_tell": 1}, "on_each_pair's_order": {"agree": 3, "disagree": 0}, "mean_difference": -10.9, "mean_absolute_difference_as_percent_of_the_mean_size": 78.2, "mean_absolute_difference_in_changes_between_members_as_percent_of_their_mean_size": 34.1}, "LDA against r²SCAN+rVV10": {"on_each_member's_sign": {"agree": 1, "disagree": 0, "too_close_to_tell": 1}, "on_each_pair's_order": {"agree": 1, "disagree": 0}, "mean_difference": 0.3, "mean_absolute_difference_as_percent_of_the_mean_size": 35.5, "mean_absolute_difference_in_changes_between_members_as_percent_of_their_mean_size": 50.5}}}, {"quantity": "the polar phase's gap, in eV", "methods_and_checks": ["DFT, from structures that the learned potential PET-MAD proposed. Each semilocal functional has its own relaxations, and any other method is a single point on those of r²SCAN+rVV10. The gap counts a defect's level. The nearest checks against measurements follow. The HSE06 gap, against a film of Hf0.5Zr0.5O2: 6% too high on 1 value (mark 10%). This met our marks."], "members": [{"member": "Hf0.5Zr0.5O2", "r²SCAN+rVV10": 3.46, "r²SCAN": 3.49, "PBEsol": 3.05, "LDA": 3.04, "HSE06": 4.54}, {"member": "HfO2", "r²SCAN+rVV10": 3.4, "r²SCAN": 3.45, "PBEsol": 3.03, "LDA": 2.99, "HSE06": 4.5}, {"member": "ZrO2", "r²SCAN+rVV10": 3.49, "r²SCAN": 3.52, "PBEsol": 3.07, "LDA": 3.06, "HSE06": 4.57}], "agreement": {"margin": 0.03, "all methods": {"on_each_member's_sign": {"agree": 3, "disagree": 0}, "on_each_pair's_order": {"agree": 1, "disagree": 0, "too_close_to_tell": 2}}, "r²SCAN against r²SCAN+rVV10": {"on_each_member's_sign": {"agree": 3, "disagree": 0}, "on_each_pair's_order": {"agree": 2, "disagree": 0, "too_close_to_tell": 1}, "mean_difference": 0.0367, "mean_absolute_difference_as_percent_of_the_mean_size": 1.1, "mean_absolute_difference_in_changes_between_members_as_percent_of_their_mean_size": 22.2}, "PBEsol against r²SCAN+rVV10": {"on_each_member's_sign": {"agree": 3, "disagree": 0}, "on_each_pair's_order": {"agree": 1, "disagree": 0, "too_close_to_tell": 2}, "mean_difference": -0.4, "mean_absolute_difference_as_percent_of_the_mean_size": 11.6, "mean_absolute_difference_in_changes_between_members_as_percent_of_their_mean_size": 55.6}, "LDA against r²SCAN+rVV10": {"on_each_member's_sign": {"agree": 3, "disagree": 0}, "on_each_pair's_order": {"agree": 2, "disagree": 0, "too_close_to_tell": 1}, "mean_difference": -0.42, "mean_absolute_difference_as_percent_of_the_mean_size": 12.2, "mean_absolute_difference_in_changes_between_members_as_percent_of_their_mean_size": 22.2}, "HSE06 against r²SCAN+rVV10": {"on_each_member's_sign": {"agree": 3, "disagree": 0}, "on_each_pair's_order": {"agree": 2, "disagree": 0, "too_close_to_tell": 1}, "mean_difference": 1.09, "mean_absolute_difference_as_percent_of_the_mean_size": 31.5, "mean_absolute_difference_in_changes_between_members_as_percent_of_their_mean_size": 22.2}}}, {"quantity": "the barrier to uniform reversal by the tetragonal structure, in meV per formula unit", "methods_and_checks": ["DFT, from structures that the learned potential PET-MAD proposed. Each semilocal functional has its own relaxations, and any other method is a single point on those of r²SCAN+rVV10. A barrier is its top over the starting state, so it leaves out the larger climb from any lower structure on the way. Barriers have no measured values. The nearest checks against measurements follow, for r²SCAN+rVV10. The steepest slope of a uniform reversal's energy against its polarisation, on the route where it's least, against the coercive fields along c of (111) HfO2 films with Ce, Y or Zr: 7.7 times as large on 5 values (mark 50%). This missed our marks. Films switch by nuclei and moving walls."], "members": [{"member": "Hf0.5Zr0.5O2", "note": "Its own record lists a doubt. The free path reaches the same state as the route by the tetragonal structure over a lower top whose rows are also in step, so that band's barrier may be only an upper bound. The rest of the free path needn't be uniform, though.", "r²SCAN": 36.3, "PBEsol": 38.8, "LDA": 38.3, "HSE06": 38.2}, {"member": "HfO2", "r²SCAN+rVV10": 49.4, "r²SCAN": 45.4, "PBEsol": 47.4, "LDA": 49.1, "HSE06": 42.9}, {"member": "ZrO2", "r²SCAN": 24.0, "PBEsol": 27.9, "LDA": 24.0, "HSE06": 24.7}]}, {"quantity": "the barrier to uniform reversal across the cation planes, in meV per formula unit", "methods_and_checks": ["DFT, from structures that the learned potential PET-MAD proposed. Each semilocal functional has its own relaxations, and any other method is a single point on those of r²SCAN+rVV10. A barrier is its top over the starting state, so it leaves out the larger climb from any lower structure on the way. Barriers have no measured values. The nearest checks against measurements follow, for r²SCAN+rVV10. The steepest slope of a uniform reversal's energy against its polarisation, on the route where it's least, against the coercive fields along c of (111) HfO2 films with Ce, Y or Zr: 7.7 times as large on 5 values (mark 50%). This missed our marks. Films switch by nuclei and moving walls."], "members": [{"member": "Hf0.5Zr0.5O2", "r²SCAN+rVV10": 123.3, "r²SCAN": 134.0, "PBEsol": 123.1, "LDA": 121.6, "HSE06": 149.7}, {"member": "HfO2", "r²SCAN+rVV10": 147.0, "r²SCAN": 159.8, "PBEsol": 147.6, "LDA": 144.2, "HSE06": 176.2}, {"member": "ZrO2", "r²SCAN+rVV10": 116.0, "r²SCAN": 126.7, "PBEsol": 116.0, "LDA": 114.9, "HSE06": 143.0}], "agreement": {"margin": 2.0, "all methods": {"on_each_member's_sign": {"agree": 3, "disagree": 0}, "on_each_pair's_order": {"agree": 3, "disagree": 0}}, "r²SCAN against r²SCAN+rVV10": {"on_each_member's_sign": {"agree": 3, "disagree": 0}, "on_each_pair's_order": {"agree": 3, "disagree": 0}, "mean_difference": 11.4, "mean_absolute_difference_as_percent_of_the_mean_size": 8.9, "mean_absolute_difference_in_changes_between_members_as_percent_of_their_mean_size": 6.8}, "PBEsol against r²SCAN+rVV10": {"on_each_member's_sign": {"agree": 3, "disagree": 0}, "on_each_pair's_order": {"agree": 3, "disagree": 0}, "mean_difference": 0.133, "mean_absolute_difference_as_percent_of_the_mean_size": 0.2, "mean_absolute_difference_in_changes_between_members_as_percent_of_their_mean_size": 2.6}, "LDA against r²SCAN+rVV10": {"on_each_member's_sign": {"agree": 3, "disagree": 0}, "on_each_pair's_order": {"agree": 3, "disagree": 0}, "mean_difference": -1.87, "mean_absolute_difference_as_percent_of_the_mean_size": 1.4, "mean_absolute_difference_in_changes_between_members_as_percent_of_their_mean_size": 5.5}, "HSE06 against r²SCAN+rVV10": {"on_each_member's_sign": {"agree": 3, "disagree": 0}, "on_each_pair's_order": {"agree": 3, "disagree": 0}, "mean_difference": 27.5, "mean_absolute_difference_as_percent_of_the_mean_size": 21.4, "mean_absolute_difference_in_changes_between_members_as_percent_of_their_mean_size": 9.0}}}, {"quantity": "the barrier on the lowest free path found, in meV per formula unit", "methods_and_checks": ["DFT, from structures that the learned potential PET-MAD proposed. Each semilocal functional has its own relaxations, and any other method is a single point on those of r²SCAN+rVV10. A barrier is its top over the starting state, so it leaves out the larger climb from any lower structure on the way. On a free path the rows of atoms needn't reverse in step, so its barrier depends on the cell's size. The main method is r²SCAN+rVV10. The other methods have only the saddle that is highest in the main one. Barriers have no measured values. The nearest checks against measurements follow, for r²SCAN+rVV10. The steepest slope of a uniform reversal's energy against its polarisation, on the route where it's least, against the coercive fields along c of (111) HfO2 films with Ce, Y or Zr: 7.7 times as large on 5 values (mark 50%). This missed our marks. Films switch by nuclei and moving walls."], "members": [{"member": "Hf0.5Zr0.5O2", "note": "Its rows are in step at its top.", "r²SCAN+rVV10": 26.6, "r²SCAN": 24.7, "PBEsol": 26.4, "LDA": 24.3, "HSE06": 24.2}, {"member": "HfO2", "note": "Its own record lists a doubt. In LDA no saddle was found near the free path's top, so it has no value there.", "r²SCAN+rVV10": 30.2, "r²SCAN": 26.2, "PBEsol": 28.2}, {"member": "ZrO2", "r²SCAN+rVV10": 12.2, "r²SCAN": 11.5, "PBEsol": 13.5, "LDA": 11.2, "HSE06": 11.8}]}, {"quantity": "the polarisation that reverses by the tetragonal structure, in μC/cm²", "methods_and_checks": ["DFT, from structures that the learned potential PET-MAD proposed. Each semilocal functional has its own relaxations, and any other method is a single point on those of r²SCAN+rVV10. The nearest checks against measurements follow, for r²SCAN+rVV10. The polarisation by the tetragonal route, against spontaneous ones inferred from Y-doped HfO2 films: 12% off on 3 values (mark 20%). This met our marks. That polarisation, against √3 times the remanent one of (111) HfO2 films with Ce, Y or Zr: 2.1 times as large on 5 values (mark 20%); the changes are 46% off; 2 of 2 go the right way. This missed our marks. A remanent value counts only the part of a film that is polar and switches."], "members": [{"member": "Hf0.5Zr0.5O2", "r²SCAN+rVV10": 50.7, "r²SCAN": 47.6, "PBEsol": 51.2, "LDA": 54.0}, {"member": "HfO2", "r²SCAN+rVV10": 51.3, "r²SCAN": 48.4, "PBEsol": 51.6, "LDA": 54.5}, {"member": "ZrO2", "r²SCAN+rVV10": 50.1, "r²SCAN": 46.7, "PBEsol": 50.9, "LDA": 53.6}], "agreement": {"margin": 0.3, "all methods": {"on_each_member's_sign": {"agree": 3, "disagree": 0}, "on_each_pair's_order": {"agree": 2, "disagree": 0, "too_close_to_tell": 1}}, "r²SCAN against r²SCAN+rVV10": {"on_each_member's_sign": {"agree": 3, "disagree": 0}, "on_each_pair's_order": {"agree": 3, "disagree": 0}, "mean_difference": -3.13, "mean_absolute_difference_as_percent_of_the_mean_size": 6.2, "mean_absolute_difference_in_changes_between_members_as_percent_of_their_mean_size": 41.7}, "PBEsol against r²SCAN+rVV10": {"on_each_member's_sign": {"agree": 3, "disagree": 0}, "on_each_pair's_order": {"agree": 2, "disagree": 0, "too_close_to_tell": 1}, "mean_difference": 0.533, "mean_absolute_difference_as_percent_of_the_mean_size": 1.1, "mean_absolute_difference_in_changes_between_members_as_percent_of_their_mean_size": 41.7}, "LDA against r²SCAN+rVV10": {"on_each_member's_sign": {"agree": 3, "disagree": 0}, "on_each_pair's_order": {"agree": 3, "disagree": 0}, "mean_difference": 3.33, "mean_absolute_difference_as_percent_of_the_mean_size": 6.6, "mean_absolute_difference_in_changes_between_members_as_percent_of_their_mean_size": 25.0}}}, {"quantity": "the polarisation that reverses across the cation planes, in μC/cm²", "methods_and_checks": ["DFT, from structures that the learned potential PET-MAD proposed. Each semilocal functional has its own relaxations, and any other method is a single point on those of r²SCAN+rVV10. The nearest checks against measurements follow, for r²SCAN+rVV10. The polarisation by the tetragonal route, against spontaneous ones inferred from Y-doped HfO2 films: 12% off on 3 values (mark 20%). This met our marks. That polarisation, against √3 times the remanent one of (111) HfO2 films with Ce, Y or Zr: 2.1 times as large on 5 values (mark 20%); the changes are 46% off; 2 of 2 go the right way. This missed our marks. A remanent value counts only the part of a film that is polar and switches."], "members": [{"member": "Hf0.5Zr0.5O2", "r²SCAN+rVV10": 72.1, "r²SCAN": 73.9, "PBEsol": 71.8, "LDA": 71.5}, {"member": "HfO2", "r²SCAN+rVV10": 72.1, "r²SCAN": 73.8, "PBEsol": 71.8, "LDA": 71.3}, {"member": "ZrO2", "r²SCAN+rVV10": 72.6, "r²SCAN": 74.6, "PBEsol": 72.0, "LDA": 71.8}], "agreement": {"margin": 0.3, "all methods": {"on_each_member's_sign": {"agree": 3, "disagree": 0}, "on_each_pair's_order": {"agree": 0, "disagree": 0, "too_close_to_tell": 3}}, "r²SCAN against r²SCAN+rVV10": {"on_each_member's_sign": {"agree": 3, "disagree": 0}, "on_each_pair's_order": {"agree": 2, "disagree": 0, "too_close_to_tell": 1}, "mean_difference": 1.83, "mean_absolute_difference_as_percent_of_the_mean_size": 2.5, "mean_absolute_difference_in_changes_between_members_as_percent_of_their_mean_size": 60.0}, "PBEsol against r²SCAN+rVV10": {"on_each_member's_sign": {"agree": 3, "disagree": 0}, "on_each_pair's_order": {"agree": 0, "disagree": 0, "too_close_to_tell": 3}, "mean_difference": -0.4, "mean_absolute_difference_as_percent_of_the_mean_size": 0.6, "mean_absolute_difference_in_changes_between_members_as_percent_of_their_mean_size": 60.0}, "LDA against r²SCAN+rVV10": {"on_each_member's_sign": {"agree": 3, "disagree": 0}, "on_each_pair's_order": {"agree": 1, "disagree": 0, "too_close_to_tell": 2}, "mean_difference": -0.733, "mean_absolute_difference_as_percent_of_the_mean_size": 1.0, "mean_absolute_difference_in_changes_between_members_as_percent_of_their_mean_size": 40.0}}}]}